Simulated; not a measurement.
{"formula": "Hf2WMn3", "space_group": "R-3m", "property": "Bader charges", "method": {"name": "r²SCAN, with Bader's analysis of the density", "program": "our DFT code", "known_error": "In our tests on over 100 crystals, our DFT code's and VASP's mean charges of an element differed by 0.01 e in the median, and by about 0.3 e at most, in perchlorates, where our DFT code's match a calculation with all the electrons."}, "notes": ["A Bader charge is not an oxidation state: in a salt it's usually smaller, and in an alloy it also counts how the atoms share the space.", "Our own script averages the atoms' charges, and gives any maximum of the density on a bond between two like atoms of a non-metal or metalloid to those atoms.", "Electrons between the atoms, as in an electride, count as an atom's unless the density has a maximum there.", "The values leave out spin–orbit coupling.", "The remaining notes are on the crystal's structure and ground state.", "r²SCAN can give a metal moments that are too large, or that the real one lacks, and can choose the wrong order."], "values": {"mean_charges_e": {"Hf": 1.34, "W": -1.04, "Mn": -0.55}, "mean_basin_volumes_Å3": {"Hf": 14.4, "W": 20.3, "Mn": 14.6}}, "structure": {"cell": {"a": 5.169, "c": 12.072}, "sites": [["Hf", "6c", 0, 0, 0.3749], ["W", "3a", 0, 0, 0], ["Mn", "9d", 0.5, 0, 0.5]], "relaxed_in": "r²SCAN", "starting_structure": "a calculated one from the Alexandria database"}, "ground_state": {"method": "r²SCAN", "program": "our DFT code", "energy_above_hull_meV_per_atom": 70, "magnetic_order": "ferromagnetic"}, "run_times": {"this_property": ["Our DFT code, r²SCAN single point with Bader charges (6 atoms, 1,024 k-points, spin-polarised): 81 s on 4 vCPUs (AMD EPYC)."]}}